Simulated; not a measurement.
{"formula": "Ba2Ag3SnSb4", "space_group": "P-4m2", "property": "electric field gradients and quadrupole couplings", "method": {"name": "r²SCAN+rVV10", "program": "dft", "known_error": "In our tests on 74 crystals, 83 quadrupole couplings of various elements lay typically 10% from the measured ones, and within 25% four times in five, though small ones can be far off."}, "notes": ["The gradients are for atoms at rest. Vzz is the tensor's principal value of largest size. A coupling is the size of eQVzz/h, for the isotope's tabulated quadrupole moment Q (Stone, IAEA, INDC(NDS)-0833, 2021). A site's number counts its element's sites in the structure's order.", "Spin–orbit coupling is left out, which can move the gradients at and beside Sn and Sb. In our tests it moved some heavy elements' by next to nothing, and Bi's in Bi₂Se₃ by over half."], "caution": "Some of these results are doubtful; see the notes after them.", "structure": {"cell": {"a": 5.101, "c": 10.922}, "sites": [["Ba", "2g", 0, 0.5, 0.2595], ["Ag", "1a", 0, 0, 0], ["Ag", "2g", 0, 0.5, 0.6177], ["Sn", "1b", 0.5, 0.5, 0], ["Sb", "1c", 0.5, 0.5, 0.5], ["Sb", "1d", 0, 0, 0.5], ["Sb", "2g", 0, 0.5, 0.8699]], "relaxed_in": "r²SCAN+rVV10", "starting_structure": "a calculated one from the Alexandria database"}, "values": {"sites": {"Ba": {"Vzz_1e21_V_per_m2": 0.7, "asymmetry": 0.06, "isotope": "137Ba", "quadrupole_coupling_size_MHz": 4.0, "highest_NQR_line_MHz": 2.0}, "Ag1": {"Vzz_1e21_V_per_m2": 1.47, "asymmetry": 0.0}, "Ag2": {"Vzz_1e21_V_per_m2": -1.71, "asymmetry": 0.4}, "Sn": {"Vzz_1e21_V_per_m2": -16.8, "asymmetry": 0.0}, "Sb1": {"Vzz_1e21_V_per_m2": -29.6, "asymmetry": 0.0, "Vzz_axis": "along c", "isotope": "121Sb", "quadrupole_coupling_size_MHz": 389, "highest_NQR_line_MHz": 117}, "Sb2": {"Vzz_1e21_V_per_m2": -31.0, "asymmetry": 0.0, "Vzz_axis": "along c", "isotope": "121Sb", "quadrupole_coupling_size_MHz": 407, "highest_NQR_line_MHz": 122}, "Sb3": {"Vzz_1e21_V_per_m2": 21.8, "asymmetry": 0.2, "Vzz_axis": "at right angles to c", "isotope": "121Sb", "quadrupole_coupling_size_MHz": 286, "highest_NQR_line_MHz": 85.2}}}, "ground_state": {"method": "r²SCAN+rVV10", "program": "dft", "energy_above_hull_meV_per_atom": 56, "magnetic_order": "none"}, "notes_on_the_results": {"notes": ["By Löwdin's projections, Sb1's p orbital along the axis of Vzz holds 1.42 electrons, and the two across it 1.13 each on average; Sb2's p orbital along the axis of Vzz holds 1.43 electrons, and the two across it 1.13 each on average; Sb3's p orbital along the axis of Vzz holds 1.03 electrons, and the two across it 1.37 each on average. These counts move charge from anions to cations, so they compare only between sites with like neighbours, and to about 0.03 electron. In our tests such counts followed large changes of a gradient, but not always those of about 10%.", "At Ba, Ag1, Ag2 and Sn, a coarser mesh of k-points may change the gradient by up to a quarter, or by 0.04 × 10²¹ V/m² where it is small."]}, "run_times": {"this_property": ["r²SCAN+rVV10 single point with electric field gradients, 2 runs (10 atoms): 21 s (648 k-points) and 35 s (1,440 k-points) on 16 vCPUs (AMD EPYC).", "r²SCAN+rVV10 single point (10 atoms, 294 k-points): 54 s on 4 vCPUs (AMD EPYC).", "Together these used 19 vCPU-minutes."]}}